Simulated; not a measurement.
{"formula": "LaNi2Zn5", "space_group": "Immm", "property": "orbital make-up of the electronic states", "method": {"name": "r²SCAN, with Löwdin's projections of the states", "program": "our DFT code", "known_error": "In our tests on 61 crystals, our DFT code and VASP agreed within 0.05 eV on a centre and 1 point on a share nine times in ten, but another choice of orbitals often changes a share by 10 to 60% of itself, and typically moves a centre by 0.1 eV, or by 0.3 for an early metal's d and 0.7 for a metal's p."}, "notes": ["Our DFT code projects the states on free atoms' orbitals, made orthogonal by Löwdin's method, and our own script averages over energy, so counts and shares are approximate.", "A shell's centre is the mean energy of the middle 80% of its filled states, over all its element's atoms, and its marks are the means around their 10% and 90% points. Its count includes its share of the bonds, so a formally empty shell has one too.", "In our tests against measurement (in arXiv:1505.05245 and arXiv:2007.11150), r²SCAN put the d states of Zn and Cd 1.6 to 3.2 eV too high.", "Energies are from the Fermi level, and states are counted down to −12 eV, or −17 for La 5d and Zn 3d. A shell may have gaps between its marks, so its centre is a mean and needn't be a level. Weight in a distant band can pull a mark far out, and the centre too.", "Densities of states are of both spins, and are converged to about 5%, except beside narrow peaks and in dips. Those at the Fermi level are averaged over about 0.1 eV, so beside a steep edge they take in its tail.", "The d shell of La is wide enough to take in part of the neighbours' states, so its weight in the filled states and at the Fermi level can be too high.", "The f shell of La is empty in the free atom, so its count is mixed in from other states, and its weight in the filled states and at the Fermi level depends much on the projection."], "caution": "Some of these results are doubtful; see the notes after them.", "values": {"filled_shells": {"La 5d": {"electrons_per_atom": 2.8, "centre_eV": -2.21, "lower_mark_eV": -6.0, "upper_mark_eV": -0.3}, "La 4f": {"electrons_per_atom": 0.2, "centre_eV": -1.51, "lower_mark_eV": -4.4, "upper_mark_eV": -0.2}, "Ni 3d": {"electrons_per_atom": 9.0, "centre_eV": -1.8, "lower_mark_eV": -2.9, "upper_mark_eV": -1.0}, "Zn 3d": {"electrons_per_atom": 10.0, "centre_eV": -7.31, "lower_mark_eV": -7.8, "upper_mark_eV": -6.9}}, "states_at_the_fermi_level_per_eV_per_atom": 0.52, "mean_states_per_eV_per_atom_in_ranges_from_the_fermi_level": {"−1.5 to 0 eV": 0.75, "−0.3 to 0 eV": 0.54, "0 to 0.3 eV": 0.47, "0 to 1.5 eV": 0.43}, "shares_at_the_fermi_level_percent": {"Ni 3d": 24, "La 5d": 22, "La 4f": 3, "Zn 3d": 1, "the rest": 50}, "states_at_the_fermi_level_per_eV_per_atom_of_its_element": {"La 5d": 0.91, "La 4f": 0.11, "Ni 3d": 0.5, "Zn 3d": 0.009}}, "structure": {"cell": {"a": 3.895, "b": 7.152, "c": 9.329}, "sites": [["La", "2a", 0, 0, 0], ["Ni", "4j", 0.5, 0, 0.2455], ["Zn", "2d", 0.5, 0, 0.5], ["Zn", "8l", 0, 0.1815, 0.3427]], "relaxed_in": "r²SCAN", "starting_structure": "a calculated one from the Alexandria database"}, "ground_state": {"method": "r²SCAN", "program": "our DFT code", "energy_above_hull_meV_per_atom": 54, "magnetic_order": "none"}, "notes_on_the_results": {"notes": ["Within 1.5 eV of the Fermi level the density of states, per eV and atom and averaged over about 0.1 eV, is highest (1.95) at the lower end of that range. Within 1.5 eV of the Fermi level it is lowest (0.32) at +1.20 eV.", "The rest of the states lies in shells that aren't named, such as most elements' outer s, or in no orbital, as between the atoms. At the Fermi level it is so large that the named shells are a poor description. Most metals' empty p shells aren't projected on, so their neighbours' counts and shares take in part of that weight."]}, "run_times": {"this_property": ["Our DFT code, r²SCAN single point with density of states (8 atoms, 10×10×10 k-mesh, 19×19×19 k-mesh for the density of states): 46 s on 16 vCPUs (AMD EPYC)."]}}